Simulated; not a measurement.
{"formula": "MgCd4Te5", "space_group": "R3m", "property": "point defect", "of": {"defect": "interstitial H"}, "method": {"name": "r²SCAN+rVV10 supercell at one k-point, searched from several starting structures in PBEsol, corrected for its size, and set against HSE06's band edges", "program": "VASP 6.6.1, with our DFT code for the band edges and the permittivity, and pydefect 0.10.1 for the correction", "known_error": "Hydrogen's levels were 0.07 eV from measured ones on average in eight semiconductors; formation energies were 0.5 eV off for Schottky and Frenkel pairs, nearly all in halides, and a like calculation of neutral oxygen vacancies was 0.8 eV off."}, "notes": ["Charges from +1 to −1 were calculated, in a supercell of 70 atoms whose images lie 12.2 Å apart. There, at one mean-value k-point, away from Γ, VASP relaxed eleven defect structures with PBEsol, and then, with r²SCAN+rVV10, the best at each charge that the defect held. A relaxation stops, often at its first step in the second functional, once it is predicted to gain under 4 meV more in the first or 8 meV in the second, and that gain is counted. One that runs out of steps may have up to 50 meV left. The size correction (after Kumagai and Oba) uses a static permittivity of 9.6 to 9.8 by axis.", "H₂ is taken as no richer than at 1000 K and 1 bar, and all else is at 0 K.", "Only its likeliest places were calculated, so a lower one may have been missed. Only the nearest neighbours are listed, so longer bonds may be left out.", "The remaining notes are on the crystal's structure and ground state.", "The gap in r²SCAN+rVV10 is typically 20 to 30% too narrow, by our tests.", "With spin–orbit coupling a gap in r²SCAN+rVV10 is usually too narrow, so it needn't be nearer the real one than the gap without."], "caution": "Some of these results are doubtful; see the notes after them.", "structure": {"cell": {"a": 4.601, "c": 56.287}, "sites": [["Mg", "3a", 0, 0, 0], ["Cd", "3a", 0, 0, 0.1998], ["Cd", "3a", 0, 0, 0.3991], ["Cd", "3a", 0, 0, 0.6001], ["Cd", "3a", 0, 0, 0.7995], ["Te", "3a", 0, 0, 0.1496], ["Te", "3a", 0, 0, 0.3488], ["Te", "3a", 0, 0, 0.5499], ["Te", "3a", 0, 0, 0.7493], ["Te", "3a", 0, 0, 0.9504]], "relaxed_in": "r²SCAN+rVV10", "starting_structure": "a calculated one from the Alexandria database"}, "values": {"host_band_gap_eV": 1.78, "stable_charges": [1, -1], "transition_levels": [{"charges": "+1/-1", "above_valence_band_eV": 0.94, "below_conduction_band_eV": 0.85}], "formation_energy_with_fermi_level_at_valence_band_top_eV": {"+1": 1.03, "-1": 2.9}, "formation_energy_with_fermi_level_in_mid_gap_eV": 1.92, "growth_for_these_energies": {"favours_the_defect": "most", "chemical_potentials_from_elements_at_0_K_eV": {"H": -0.71}, "in_equilibrium_with": ["H₂ gas at 1000 K and 1 bar"]}}, "ground_state": {"method": "r²SCAN+rVV10", "program": "our DFT code", "energy_above_hull_meV_per_atom": 1, "magnetic_order": "none"}, "notes_on_the_results": {"notes": ["Aligned by the mean electrostatic potential, HSE06's valence-band top lies 0.23 eV below r²SCAN+rVV10's, and its conduction-band bottom 0.16 eV above r²SCAN+rVV10's, whose gap is 1.39 eV with the supercell's settings. These values leave out spin–orbit coupling, which narrows the ground state's gap by 0.26 eV. Unless it is said below, a deep level stays put while those edges move, so its depth changes by that edge's shift.", "The level (+1/−1) takes more than one electron at once (negative U), and there the charge 0 lies 0.52 eV higher with its electron self-trapped (and its self-interaction taken out).", "At a charge of +1, it has 1 Te at 1.68 Å, and one Cd atom has moved 0.7 Å away from it. At a charge of −1, it has 3 Mg at 2.04 to 2.07 Å.", "These further numbers aren't settled. The distortion that traps the electron costs 0.72 eV, so that its light would peak at 0.73 eV.", "With the Fermi level at the valence-band top, the formation energy is 2.48 eV at a charge of 0. By these runs that charge is never stable."]}, "run_times": {"this_property": ["Our DFT code, r²SCAN single point, 2 runs (10 atoms): 10 s (25 k-points) and 19 s (128 k-points) on 4 vCPUs (AMD EPYC).", "Our DFT code, r²SCAN single point with band energies, 3 runs (10 atoms): from 15 s (25 k-points, bands at 7 k-points) to 30 s (64 k-points, bands at 4 k-points) on 4 vCPUs, summing to 71 s.", "Our DFT code, HSE06 single point (10 atoms, 49 k-points): 62 s on 16 vCPUs (AMD EPYC).", "Our DFT code, r²SCAN DFPT Γ-point phonons, permittivity and Born charges with their ground state (10 atoms, 100 k-points, further k-points of its own for the field's response): 2.1 min on 16 vCPUs (AMD EPYC).", "pydefect, finite-size charge corrections, 16 runs: 2 to 3 s each on 4 vCPUs, summing to 40 s.", "Its runs, timed or not, include those on the perfect crystal, and any on an element, but not those behind its hull of competing phases."]}}